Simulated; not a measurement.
{"formula": "Mn3Pd2Au", "space_group": "P4/mmm", "property": "plasma frequency and Fermi velocity", "method": {"name": "r²SCAN", "program": "The DFT code and BoltzTraP2 26.3.1", "known_error": "In our tests on 28 metals, its plasma frequencies missed the measured ones by 13% in the median and were mostly too high, most of all in the magnets Fe and FeSn, at 1.7 and 2.6 times the measured."}, "notes": ["BoltzTraP2 interpolated the bands from 1872 irreducible k-points. The sums over the Fermi surface are at 300 K, without spin–orbit coupling. The plasma frequency is Drude's, unscreened. All electrons are taken to have one mean free path λ, which isn't calculated. Correlations that make electrons heavier are left out.", "These are the figures of the magnetic order that is given, and can change much with that order.", "The remaining notes are on the crystal's structure and ground state.", "r²SCAN can give a metal moments that are too large, or that the real one lacks, and can choose the wrong order.", "r²SCAN's large moments on Mn made several metals' volumes over 5% too large in our tests."], "caution": "The crystal's structure or ground state is in some doubt; see the notes after the results.", "values": {"plasma_frequency_eV": 4.06, "rms_fermi_velocity_1e5_m_per_s": 6.32, "resistivity_times_mean_free_path_1e-16_ohm_m2": 19.9, "lowest_plasma_frequency_eV": 2.0, "highest_plasma_frequency_eV": 4.76, "resistivity_times_mean_free_path_along_best_axis_1e-16_ohm_m2": 14.5, "resistivity_times_mean_free_path_along_worst_axis_1e-16_ohm_m2": 77.6}, "structure": {"cell": {"a": 2.871, "c": 11.116}, "sites": [["Mn", "1a", 0, 0, 0], ["Mn", "2g", 0, 0, 0.3233], ["Pd", "2h", 0.5, 0.5, 0.1614], ["Au", "1d", 0.5, 0.5, 0.5]], "relaxed_in": "r²SCAN", "starting_structure": "a calculated one from the Alexandria database"}, "ground_state": {"method": "r²SCAN", "program": "dft", "energy_above_hull_meV_per_atom": 22, "magnetic_order": "antiferromagnetic"}, "notes_on_the_results": {"notes": ["The plasma frequency is 4.76 eV in the ab plane and 2.00 along c, with a root mean square of 4.06. On their own k-mesh, these sums have 0.24 states per eV and atom at the Fermi level.", "The resistivity times λ is 14.5 × 10⁻¹⁶ Ω m² in the ab plane and 77.6 along c, with a harmonic mean of 19.9.", "The remaining notes are on the crystal's structure and ground state.", "The crystal's relaxation moved far from the starting structure."]}, "run_times": {"this_property": ["r²SCAN single point with band energies, 14 runs (12 atoms, 512 k-points, spin-polarised): from 12 s (bands at 60 k-points) to 74 s (bands at 320 k-points) on 16 vCPUs, summing to 11 min.", "BoltzTraP2, band interpolation and Boltzmann transport, 5 runs (12 atoms, 16 bands): from 13 s (60 irreducible k-points) to 37 s (1,872 irreducible k-points) on 4 vCPUs (Intel Xeon), summing to 99 s.", "Together these used 3.0 vCPU-hours."]}}